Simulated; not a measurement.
{"formula": "MgZnSe2", "space_group": "P-4m2", "property": "Seebeck coefficient against doping and temperature", "of": {"carriers": "electrons"}, "method": {"name": "Boltzmann equation at a constant relaxation time, on HSE06's bands with spin–orbit coupling, as our own script fitted them to its levels and r²SCAN's", "program": "The DFT code and BoltzTraP2 26.3.1"}, "notes": ["BoltzTraP2 interpolated the bands from 148 k-points that symmetry leaves distinct, and misses further points near the edges by about 1 meV.", "Each mass is that of one parabolic band with as many electrons and the same conductivity or Seebeck coefficient.", "The values without an axis are for grains of all orientations side by side.", "While one sign of carrier conducts, the coefficient depends on how the relaxation time changes with energy, and not on its length. The second set of values has scattering in proportion to the density of states, which in doped crystals missed measurements by more, nearly always falling short, and sometimes had the wrong sign.", "The highest power factor is sought among the dopings of 10¹⁷ to 10²¹ per cm³ that give the coefficient the carriers' own sign, and leave the Fermi level within 0.5 eV of the gap.", "Doping only moves the Fermi level in the static crystal's bands, which is crude at 10²¹ per cm³. Phonon drag and polarons are left out, and whether the crystal can be so doped or so heated isn't calculated.", "The remaining notes are on the crystal's structure and ground state.", "The gap in r²SCAN+rVV10 is typically 20 to 30% too narrow, by our tests."], "caution": "Some of these results are doubtful; see the notes after them.", "values": {"net_doping_per_cm3": [1e+18, 1e+19, 1e+20, 1e+21], "seebeck_coefficient_microvolt_per_K": {"300 K": [-269, -104, -27, null], "600 K": [-359, -174, -53, null], "900 K": [-413, -223, -79, null]}, "seebeck_coefficient_with_scattering_by_density_of_states_microvolt_per_K": {"300 K": [-221, -70, -10, null], "600 K": [-307, -128, -22, null], "900 K": [-358, -170, -35, null]}, "seebeck_coefficient_by_axis_microvolt_per_K": {"a": {"300 K": [-269, -103, -27, null], "600 K": [-359, -174, -53, null], "900 K": [-413, -223, -78, null]}, "c": {"300 K": [-270, -104, -27, null], "600 K": [-359, -174, -53, null], "900 K": [-414, -223, -79, null]}}, "conductivity_over_relaxation_time_1e18_per_ohm_m_s": {"300 K": [0.16, 1.5, 12, null], "600 K": [0.15, 1.5, 12, null], "900 K": [0.14, 1.4, 12, null]}, "conductivity_over_relaxation_time_by_axis_1e18_per_ohm_m_s": {"a": {"300 K": [0.16, 1.5, 12, null], "600 K": [0.15, 1.5, 12, null], "900 K": [0.14, 1.4, 12, null]}, "c": {"300 K": [0.15, 1.5, 12, null], "600 K": [0.15, 1.4, 12, null], "900 K": [0.14, 1.3, 11, null]}}, "fermi_level_above_the_conduction_band_bottom_eV": {"300 K": [-0.01, 0.09, 0.39, null], "600 K": [-0.08, 0.06, 0.39, null], "900 K": [-0.18, 0.02, 0.37, null]}, "conductivity_mass_in_electron_masses": {"300 K": [0.18, 0.19, 0.23, null], "600 K": [0.19, 0.19, 0.24, null], "900 K": [0.2, 0.2, 0.24, null]}, "seebeck_mass_in_electron_masses": {"300 K": [0.17, 0.17, 0.19, null], "600 K": [0.17, 0.18, 0.19, null], "900 K": [0.18, 0.18, 0.2, null]}, "highest_power_factor_over_relaxation_time_1e10_W_per_m_K2_s": {"300 K": 1.7, "600 K": 4.6, "900 K": 8.2}, "doping_at_that_power_factor_per_cm3": {"300 K": 6e+18, "600 K": 2e+19, "900 K": 3e+19}, "seebeck_coefficient_at_that_power_factor_microvolt_per_K": {"300 K": -134, "600 K": -137, "900 K": -135}, "gap_of_these_bands_eV": 2.8}, "structure": {"cell": {"a": 4.08, "c": 5.817}, "sites": [["Mg", "1a", 0, 0, 0], ["Zn", "1c", 0.5, 0.5, 0.5], ["Se", "2g", 0, 0.5, 0.2629]], "relaxed_in": "r²SCAN+rVV10", "starting_structure": "an ordered model of a disordered alloy, made by putting other elements into a structure from the Materials Project or the Crystallography Open Database and relaxing it with the learned potential PET-OMat"}, "ground_state": {"method": "r²SCAN+rVV10", "program": "dft", "energy_above_hull_meV_per_atom": 30, "magnetic_order": "none"}, "notes_on_the_results": {"notes": ["The bands are r²SCAN's, corrected by a fit to HSE06's own levels at 63 k-points. Near the edges the fit misses a point that is left out of it by about 1 meV, on average.", "The bands have a gap of 2.80 eV, against a gap of 2.36 eV in r²SCAN with spin–orbit coupling.", "Within 0.3 eV of their bottom, the conduction bands have minima at Γ (one valley).", "A null Seebeck coefficient at one doping is where the Fermi level would lie over 0.5 eV beyond the gap, which wasn't calculated.", "The remaining notes are on the crystal's structure and ground state.", "Another structure of this formula, one from Alexandria in space group Pna2_1, lies 6 meV per atom below the crystal."], "on_the_method": {"known_error": "In our only tests with gaps over 1 eV in r²SCAN, on three oxides and TiCoSb, whose gaps reach 2.2 eV, it fell short of all 14 measured coefficients, typically by a third."}}, "run_times": {"this_property": ["r²SCAN single point, 2 runs (4 atoms): 5 s (96 k-points) and 6 s (392 k-points) on 4 vCPUs (AMD EPYC).", "r²SCAN single point with band energies, 2 runs (4 atoms, 96 k-points): 4 s (bands at 3 k-points) and 8 s (bands at 78 k-points) on 4 vCPUs (AMD EPYC).", "r²SCAN+SOC single point with band energies, 5 runs (4 atoms, 96 k-points): from 8 s (bands at 15 k-points) to 20 s (bands at 50 k-points) on 4 vCPUs (AMD EPYC), summing to 74 s.", "Gaussian-process model of a hybrid's correction to the bands, 3 runs: 1 to 2 s each on 4 vCPUs (AMD EPYC), summing to 5 s.", "HSE06+SOC single point with band energies, 2 runs (4 atoms, 64 k-points, light settings): 56 s (bands at 20 k-points) and 78 s (bands at 28 k-points) on 16 vCPUs (AMD EPYC).", "BoltzTraP2, band interpolation and Boltzmann transport (4 atoms, 12 bands, 148 irreducible k-points): 17 s on 4 vCPUs (AMD EPYC).", "BoltzTraP2, band interpolation and search for valleys (4 atoms, 12 bands, 148 irreducible k-points): 13 s on 4 vCPUs (AMD EPYC).", "Together these used 45 vCPU-minutes."]}}